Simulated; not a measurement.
{"formula": "ScTiV2O6", "space_group": "R3", "property": "magnetocrystalline anisotropy and orbital moments", "method": {"name": "r²SCAN with spin–orbit coupling, in the projected form, by second variation, without the spins' canting", "program": "dft", "known_error": "Our tests hardly cover such a crystal, and so don't give its error. r²SCAN has no unique form for spins that can tilt. On 60 random magnets with small cells, in the DFT code but with older PAW data and coarser k-meshes, the spin–orbit part in its multicollinear form, which we trust less, differed from the projected form's by a median of 21%, and had the other sign for 6."}, "notes": ["The anisotropy is for 0 K, and includes the dipolar energy. We haven't tested the orbital moments against measurements.", "The remaining notes are on the crystal's structure and ground state.", "In our tests on oxides, the gap in r²SCAN with a U missed measured ones by 0.5 eV on average, and was about as often too wide as too narrow.", "r²SCAN+U can choose the wrong magnetic order, or give one to a crystal that really has none."], "caution": "Some of these results are doubtful; see the notes after them.", "structure": {"cell": {"a": 5.14, "c": 13.99}, "sites": [["Sc", "3a", 0, 0, 0], ["Ti", "3a", 0, 0, 0.4984], ["V", "3a", 0, 0, 0.2965], ["V", "3a", 0, 0, 0.7957], ["O", "9b", 0.0171, 0.6743, 0.5601], ["O", "9b", 0.0422, 0.3753, 0.062]], "relaxed_in": "r²SCAN+U (U = 1.4 eV on Ti and 1 eV on V)", "starting_structure": "a calculated one from the Alexandria database"}, "values": {"anisotropy_constant_MJ_per_m3": -0.2, "anisotropy_energy_meV_per_magnetic_atom": -0.066, "easy_plane_at_right_angles_to": "c", "direction_is_clear_of_the_known_error": null, "orbital_moments_μB": {"spins along c": {"V1": -0.023, "V2": -0.029}, "spins along a": {"V1": -0.034, "V2": -0.028}}}, "ground_state": {"method": "r²SCAN+U", "program": "dft", "energy_above_hull_meV_per_atom": 31, "magnetic_order": "antiferromagnetic"}, "notes_on_the_results": {"notes": ["In the calculated order, spins are opposed in half of the V1–V2 pairs at 3.77 Å and in none of the V1–V1 pairs at 5.14 Å. An element's sites are numbered as they come in the structure. The real crystal's pattern can be another.", "These values may be far off, even in sign, since it is an insulator whose V has 2 of one spin's d orbitals, and none of the other's, over 80% full.", "Spin–orbit coupling is added to the collinear state by second variation. In r²SCAN the spin moments within atomic spheres are Ti ±0.07, V1 ±1.59, V2 ±1.87 μB. This calculation leaves out the U, so its moments and gap differ from the ground state's. Without spin–orbit coupling, and on a rough k-mesh, the gap is about 0.4 eV.", "The spins come out lying in the plane at right angles to c. Along c they cost 0.066 meV per magnetic atom more, so K = −0.199 MJ/m³. In our tests on insulators semilocal functionals have missed by as much as this K, so which direction is easiest is in some doubt.", "In meV per magnetic atom, the energy along a less that along c is made of −0.048 from spin–orbit coupling in second variation and −0.018 from the dipolar fields between the atoms (without a sample's shape). Half the change in each element's spin–orbit energy is Sc +0.000, Ti +0.000, V −0.046, O −0.002. That splits what two elements cause together equally between them, and would add up to the first part if second order were exact.", "Orbital moments are means over a site's atoms, projected on orthogonalised (Löwdin) atomic orbitals, in second variation, and positive where parallel to the atom's spin.", "The dipolar part is summed over the spin density of the run without spin–orbit coupling. It leaves out each atom's field on itself, taking an atom to be all the points that lie nearest to it.", "In its projected form, r²SCAN sees the spin density only along the direction that is being tested, so a tilt of the spins away from that direction has no exchange field. Symmetry lets the spins cant when they lie along some of these directions. The projected form leaves out the energy of that canting, which can exceed the whole anisotropy, and reverse its sign. Second variation in the multicollinear form, which includes canting but can also give an ion a false anisotropy, above all one of spin ½, would make the whole energy along a less that along c −0.050 meV per magnetic atom, in place of −0.066.", "The finest k-mesh has 648 points, with a smearing of 0.05 eV. The directions are compared by their free energies at that smearing. The PAW data and the cutoff, of 594 eV, are the defaults of the DFT code."]}, "run_times": {"this_property": ["r²SCAN single point (20 atoms, 81 k-points, spin-polarised): 28 s on 4 vCPUs (Intel Xeon).", "NumPy and SciPy, dipolar sum over the spin density: 11 s on 4 vCPUs (Intel Xeon).", "r²SCAN single point with force-theorem magnetic anisotropy, continued from the converged state, 3 runs (20 atoms, 81 k-points, spin-polarised): from 1.7 min to 8.3 min (648-point k-mesh for the non-self-consistent bands) on 4 vCPUs (Intel Xeon), summing to 17 min.", "Together these used 70 vCPU-minutes."]}}